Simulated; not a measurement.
{"formula": "Pd2B", "space_group": "Pnnm", "property": "surface energy and work function", "of": {"face": "(1 1 0)", "termination": "Pd, with Pd at 1.08 Å and 2 B at 1.39 Å beneath it as cut"}, "method": {"name": "r²SCAN on a slab", "program": "dft", "known_error": "In our r²SCAN tests, work functions were 0.2 eV too low on average and up to 0.7 (37 faces of 16 crystals), and five elements' mean surface energies within 21% of measurement; compounds' are untested."}, "notes": ["The surface stress is rough: in our test on one face of a metal, it went from 0.8 to 1.9 N/m with the mesh and the thickness.", "The cut breaks 45.6 Pd–Pd (2.88 to 3.02 Å) and 9.1 Pd–B (2.14 Å) bonds per nm², for the two new faces together.", "The slab is bare and stoichiometric. A learned potential (PET-OMat) chose its cut and starting positions, from which r²SCAN relaxed it. A reconstruction may have been missed, and no other thickness was tried."], "values": {"surface_energy_J_per_m2": 1.46, "work_function_eV": 4.34, "tensile_surface_stress_averaged_over_directions_N_per_m": 1.6, "outer_atoms_move_out_from_slab_middle_A": {"Pd": -0.12}}, "structure": {"cell": {"a": 4.685, "b": 5.16, "c": 3.148}, "sites": [["Pd", "4g", 0.2544, 0.344, 0], ["B", "2a", 0, 0, 0]], "relaxed_in": "r²SCAN", "starting_structure": "a measured one from the Crystallography Open Database", "slab": {"atoms": 30, "thickness_A": 17.3, "surface_cell": {"a": 3.15, "b": 6.97, "gamma": 90.0}}}, "ground_state": {"method": "r²SCAN", "program": "dft", "energy_above_hull_meV_per_atom": 0, "magnetic_order": "none"}, "run_times": {"this_property": ["The learned potential PET-OMat, screening and relaxations of candidate slabs, 3 runs (at most 112 atoms): from 29 s (1 face) to 2.9 min (14 faces) on 16 vCPUs (AMD EPYC), summing to 3.9 min.", "r²SCAN relaxation in a fixed cell, 4 runs (cell with vacuum): from 2.0 min (18 atoms, 84 k-points, 5 steps) to 4.2 min (36 atoms, 42 k-points, 6 steps) on 16 vCPUs, summing to 11 min.", "r²SCAN single point, 8 runs: from 10 s (6 atoms, 2,808 k-points) to 1.7 min (36 atoms, 99 k-points, cell with vacuum) on 16 vCPUs, summing to 5.4 min.", "Together these used 5.5 vCPU-hours.", "These runs were for 4 cuts of its faces together."]}}